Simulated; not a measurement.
{"formula": "CaMg6Ag4", "space_group": "P-6m2", "property": "electric field gradients and quadrupole couplings", "method": {"name": "r²SCAN", "program": "dft", "known_error": "In our tests on 74 crystals, 83 quadrupole couplings of various elements lay typically 10% from the measured ones, and within 25% four times in five, though small ones can be far off."}, "notes": ["The gradients are for atoms at rest. Vzz is the tensor's principal value of largest size. A coupling is the size of eQVzz/h, for the isotope's tabulated quadrupole moment Q (Stone, IAEA, INDC(NDS)-0833, 2021). A site's number counts its element's sites in the structure's order."], "caution": "Some of these results are doubtful; see the notes after them.", "values": {"sites": {"Ca": {"Vzz_1e21_V_per_m2": -0.57, "asymmetry": 0.0, "isotope": "43Ca", "quadrupole_coupling_size_MHz": 0.566, "highest_NQR_line_MHz": 0.121}, "Mg1": {"Vzz_1e21_V_per_m2": 0.41, "asymmetry": 0.42, "Vzz_axis": "at right angles to c", "isotope": "25Mg", "quadrupole_coupling_size_MHz": 1.96, "highest_NQR_line_MHz": 0.568}, "Mg2": {"Vzz_1e21_V_per_m2": 0.44, "asymmetry": 0.16, "Vzz_axis": "along c", "isotope": "25Mg", "quadrupole_coupling_size_MHz": 2.13, "highest_NQR_line_MHz": 0.637}, "Ag1": {"Vzz_1e21_V_per_m2": -3.24, "asymmetry": 0.0}, "Ag2": {"Vzz_1e21_V_per_m2": -3.32, "asymmetry": 0.23}}}, "structure": {"cell": {"a": 7.852, "c": 4.433}, "sites": [["Ca", "1a", 0, 0, 0], ["Mg", "3j", 0.5329, 0.4671, 0], ["Mg", "3k", 0.2003, 0.7997, 0.5], ["Ag", "1c", "1/3", "2/3", 0], ["Ag", "3k", 0.7938, 0.2062, 0.5]], "relaxed_in": "r²SCAN", "starting_structure": "a calculated one from the Alexandria database"}, "ground_state": {"method": "r²SCAN", "program": "dft", "energy_above_hull_meV_per_atom": 43, "magnetic_order": "none"}, "notes_on_the_results": {"notes": ["At Ca, Ag1 and Ag2, a coarser mesh of k-points may change the gradient by up to a quarter, or by 0.04 × 10²¹ V/m² where it is small."]}, "run_times": {"this_property": ["r²SCAN single point with electric field gradients, 2 runs (11 atoms): 28 s (539 k-points) and 44 s (896 k-points) on 4 vCPUs (AMD EPYC)."]}}